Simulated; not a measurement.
{"formula": "LaAgZn2", "space_group": "Pnma", "property": "orbital make-up of the electronic states", "method": {"name": "r²SCAN, with Löwdin's projections of the states", "program": "our DFT code", "known_error": "In our tests on 61 crystals, our DFT code and VASP agreed within 0.05 eV on a centre and 1 point on a share nine times in ten, but another choice of orbitals often changes a share by 10 to 60% of itself, and typically moves a centre by 0.1 eV, or by 0.3 for an early metal's d and 0.7 for a metal's p."}, "notes": ["Our DFT code projects the states on free atoms' orbitals, made orthogonal by Löwdin's method, and our own script averages over energy, so counts and shares are approximate.", "A shell's centre is the mean energy of the middle 80% of its filled states, over all its element's atoms, and its marks are the means around their 10% and 90% points. Its count includes its share of the bonds, so a formally empty shell has one too.", "In our tests against measurement (in arXiv:1505.05245 and arXiv:2007.11150), r²SCAN put the d states of Zn and Cd 1.6 to 3.2 eV too high.", "Energies are from the Fermi level, and states are counted down to −12 eV, or −17 for La 5d and Zn 3d. A shell may have gaps between its marks, so its centre is a mean and needn't be a level. Weight in a distant band can pull a mark far out, and the centre too.", "Densities of states are of both spins, and are converged to about 5%, except beside narrow peaks and in dips. Those at the Fermi level are averaged over about 0.1 eV, so beside a steep edge they take in its tail.", "The d shell of La is wide enough to take in part of the neighbours' states, so its weight in the filled states and at the Fermi level can be too high.", "The f shell of La is empty in the free atom, so its count is mixed in from other states, and its weight in the filled states and at the Fermi level depends much on the projection."], "caution": "Some of these results are doubtful; see the notes after them.", "values": {"filled_shells": {"La 5d": {"electrons_per_atom": 2.8, "centre_eV": -1.96, "lower_mark_eV": -5.7, "upper_mark_eV": -0.2}, "La 4f": {"electrons_per_atom": 0.2, "centre_eV": -1.36, "lower_mark_eV": -5.5, "upper_mark_eV": -0.1}, "Ag 4d": {"electrons_per_atom": 9.8, "centre_eV": -4.95, "lower_mark_eV": -5.7, "upper_mark_eV": -4.2}, "Zn 3d": {"electrons_per_atom": 9.9, "centre_eV": -7.32, "lower_mark_eV": -7.6, "upper_mark_eV": -6.9}}, "states_at_the_fermi_level_per_eV_per_atom": 0.71, "mean_states_per_eV_per_atom_in_ranges_from_the_fermi_level": {"−1.5 to 0 eV": 0.5, "−0.3 to 0 eV": 0.75, "0 to 0.3 eV": 0.67, "0 to 1.5 eV": 0.42}, "shares_at_the_fermi_level_percent": {"La 5d": 52, "La 4f": 5, "Ag 4d": 2, "Zn 3d": 1, "the rest": 40}, "states_at_the_fermi_level_per_eV_per_atom_of_its_element": {"La 5d": 1.48, "La 4f": 0.13, "Ag 4d": 0.054, "Zn 3d": 0.011}}, "structure": {"cell": {"a": 7.088, "b": 4.538, "c": 10.366}, "sites": [["La", "4c", 0.2142, 0.25, 0.1662], ["Ag", "4c", 0.4693, 0.25, 0.9007], ["Zn", "4c", 0.0934, 0.25, 0.8581], ["Zn", "4c", 0.2949, 0.25, 0.4591]], "relaxed_in": "r²SCAN", "starting_structure": "a guess, made by putting other elements into another crystal's structure, and relaxing or resizing it with learned potentials"}, "ground_state": {"method": "r²SCAN", "program": "our DFT code", "energy_above_hull_meV_per_atom": 10, "magnetic_order": "none"}, "notes_on_the_results": {"notes": ["Within 1.5 eV of the Fermi level the density of states, per eV and atom and averaged over about 0.1 eV, is highest (0.89) at the upper end of that range. Within 1.5 eV of the Fermi level it is lowest (0.11) at +1.15 eV.", "The rest of the states lies in shells that aren't named, such as most elements' outer s, or in no orbital, as between the atoms. At the Fermi level it is so large that the named shells are a poor description. Most metals' empty p shells aren't projected on, so their neighbours' counts and shares take in part of that weight.", "The remaining notes are on the crystal's structure and ground state.", "Learned potentials relaxed some other structures of this formula and put them higher, and DFT didn't calculate them, so one may still be lower."]}, "run_times": {"this_property": ["Our DFT code, r²SCAN single point with density of states (16 atoms, 160 k-points, 1,050-point k-mesh for the density of states): 68 s on 16 vCPUs (AMD EPYC)."]}}